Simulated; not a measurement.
{"material": "Gd₃Si₅ on Ga₂AsSb(110)", "family": "semiconductors under one contact", "design": {"semiconductor": "Ga2AsSb", "face": "(110)", "contact": "Gd3Si5"}, "name": "Gd₃Si₅ on Ga₂AsSb(110)", "semiconductor": "Ga2AsSb", "semiconductor_face": "(110)", "contact": "Gd3Si5", "contact_structure": "AlB₂ type with ordered vacancies", "contact_space_group": "P-62m", "spin": "none, so any magnetic order is left out", "terminating_element": null, "segregated_element": null, "method": "Periodic cells of alternating semiconductor and contact, each with two interfaces and its own orientation of the contact, which takes the strain. The learned potential PET-MAD chose each cell's endings and arrangement. Our DFT code then relaxed all but the semiconductor's middle in r²SCAN (PAW, 480 eV). A barrier joins r²SCAN's Fermi level to the bulk's HSE06 band edges through the electrostatic potential in that middle, with spin–orbit coupling in the valence edge. It and the interface energy are means of the cell's two interfaces. The interface energy is against the bulk semiconductor and the strained contact, whose strain energy is the learned potential's, at the chemical potentials given, which are in the middle of any range that is left free, and against the pure element for any added atoms. That with no reservoir has each cell at the potentials that favour it least, of those that the two crystals allow with the difference between the two mixed elements held as given. A relaxation has settled once its forces are under 0.12 eV/Å and the next step promises under 0.03 eV, or once they are under 0.35 eV/Å and two steps have gained under 0.03 eV.", "check_against_measurements": {"summary": "The calculated electron barriers were compared with 84 published values, for cleanly laid metals and a few silicides on 16 semiconductors, and their difference between two semiconductors under one contact was 0.42 eV off (root mean square), or 0.38 eV without two partly finished cases. Diamond, SiC, GaN and ZnO were then set aside, as their barriers had been 0.6 to 1.2 eV off in separate checks of changing the contact, and on the other eleven it was 0.30 eV off, against 0.58 eV for predicting none, with barriers that were 0.16 eV too low on average, and nearly 0.4 eV on ZnS, ZnTe and CdTe. The difference between two contacts on one III–V crystal was worse than predicting none, and so was that between two nitrides or other such compounds on Si or Ge. On Ge, counting a later comparison, six of the seven contacts that were calculated under 0.35 eV measure 0.49 to 0.60. The ordered alloys, InAs, GaSb, AlSb, AlP, BP, BAs, BeTe, CdSe, the polar faces of CdS, compound contacts on any of these but Si and Ge, hole barriers, interface energies and the effect of changing the face are unchecked.", "properties": {"electron barrier": {"bar": "missed, with an error in a change of 0.42 eV, against a bar of 0.40 and 1.50 for predicting no change, once two partly finished cases are counted", "least_change_taken_as_resolved": "0.45 eV"}}, "failed": {"a barrier's change between two contacts on one III–V crystal": "an error in a change of 0.22 eV, against a bar of 0.40 and 0.17 for predicting no change", "a barrier's change between two nitrides or other such compounds on Si or Ge": "an error in a change of 0.36 eV, against a bar of 0.40 and 0.26 for predicting no change"}}, "known_limit": "Where our DFT code holds a lanthanide's 4f shell in the core, it uses pslibrary's PAW files with an added f projector. That projector was set by agreement with VASP, so a repeat in VASP isn't wholly independent.", "notes": ["arsenic's chemical potential is against its layers as r²SCAN relaxed them, which lie much further apart than in grey arsenic", "the 4f electrons of Gd are held in the core, as for a trivalent atom", "every interface is clean and at 0 K; the search lets the outer 3 to 4 Å of each crystal mix, which for a reactive metal can take up most or all of the contact, as that may be only 11 Å thick", "the search is short and can miss the lowest arrangement, and the barriers have no image lowering or band bending", "the k-mesh is shifted to leave out the zone's centre, so states at a band's very edge aren't sampled; a negative barrier means that the Fermi level lies in the band, and its size is rough", "VASP supplied the band edges' small steps from the k-mesh to the true extrema, and the spin–orbit shift", "the learned potential was given Y in place of Gd", "the two mixed elements' chemical potentials differ as the energies of formation of GaAs and GaSb do, or as nearly as the contact allows", "Ga₂AsSb is an ordered crystal, which stands for the alloy with equal parts", "a parent compound's calculated gap is 0.2 to 0.4 eV too narrow, so this crystal's is probably narrower than the real alloy's"], "caution": "Some of these results are doubtful; see the notes after them.", "electron_barrier_eV": 0.35, "hole_barrier_eV": 0.07, "hse06_band_gap_eV": 0.41, "interface_energy_J_per_m2": -0.13, "interface_energy_with_no_reservoir_J_per_m2": 0.47, "values_are": "means over the cells", "cells_without_a_result": 0, "barrier_standard_error_eV": 0.14, "barrier_standard_error_is": "from the 0.14 eV by which such a contact's cells usually scatter", "chemical_potentials_against_the_elements_eV": {"Ga": -0.2, "As": -0.63, "Sb": -0.2, "Gd": -0.98, "Si": -0.59}, "cells": [{"contact_face": "(11-20)", "contact_strains_percent": [1.8, -0.2], "area_angstrom2": 98.6, "formula": "As26Ga47Gd31Sb24Si40", "electron_barrier_eV": 0.35, "hole_barrier_eV": 0.07, "interface_energy_J_per_m2": -0.13, "k_mesh": [4, 2, 1], "largest_force_eV_per_angstrom": 0.097, "relaxation_settled": true, "thickest_mixed_layer_angstrom": 1.0, "contact_atoms": 71, "contact_atoms_over_3.6_angstrom_from_the_semiconductors": 52, "structure_from_the_learned_potential": {"lattice_angstrom": [[8.351, 0.0, 0.0], [0.0, 11.811, 0.0], [0.05, -2.042, 41.013]], "species": ["Si", "Si", "Si", "Si", "Si", "Si", "Si", "Si", "Si", "Si", "Gd", "Gd", "Gd", "Gd", "Gd", "Gd", "Sb", "Ga", "Sb", "Ga", "Ga", "Gd", "Sb", "Sb", "Ga", "Ga", "As", "As", "As", "As", "Ga", "Ga", "Ga", "Ga", "Ga", "Ga", "Sb", "Sb", "Sb", "Sb", "As", "Ga", "As", "Ga", "As", "Ga", "As", "Ga", "Ga", "Sb", "Ga", "Sb", "Ga", "Sb", "Ga", "Sb", "As", "Ga", "As", "Ga", "As", "Ga", "As", "Ga", "Ga", "Sb", "Ga", "Sb", "Ga", "Sb", "Ga", "Sb", "As", "Ga", "As", "Ga", "As", "Ga", "As", "Ga", "Ga", "Sb", "Ga", "Sb", "Ga", "Sb", "Ga", "Sb", "As", "As", "As", "As", "Ga", "Ga", "Ga", "Ga", "Ga", "Ga", "Sb", "Sb", "Ga", "Ga", "Sb", "Sb", "Ga", "Ga", "As", "As", "As", "As", "Ga", "Ga", "As", "As", "Gd", "Gd", "Gd", "Gd", "Gd", "Gd", "Si", "Si", "Si", "Si", "Si", "Si", "Si", "Si", "Si", "Si", "Gd", "Gd", "Gd", "Gd", "Gd", "Gd", "Si", "Si", "Si", "Si", "Si", "Si", "Si", "Si", "Si", "Si", "Gd", "Gd", "Gd", "Gd", "Gd", "Gd", "Si", "Si", "Si", "Si", "Si", "Si", "Si", "Si", "Si", "Si", "Gd", "Gd", "Gd", "Gd", "Gd", "Gd"], "cartesian_positions_angstrom": [[2.027, 1.995, -16.292], [6.205, 2.111, -15.982], [2.052, 6.13, -15.816], [6.213, 9.747, -15.836], [2.034, 9.69, -15.79], [6.19, 6.17, -15.732], [2.035, 3.923, -14.811], [2.033, 11.872, -14.764], [6.21, 11.866, -14.705], [6.199, 4.096, -14.441], [0.075, 6.057, -13.767], [8.306, 1.965, -13.74], [4.095, 1.972, -13.734], [4.158, 9.901, -13.742], [8.271, 9.912, -13.736], [3.975, 5.991, -13.667], [2.042, 8.134, -12.346], [1.829, 4.227, -12.292], [6.22, 7.822, -12.22], [4.172, 11.785, -11.469], [8.3, 11.786, -11.458], [6.378, 4.77, -11.349], [2.051, 1.695, -11.314], [6.234, 1.72, -11.315], [2.068, 8.924, -9.743], [6.247, 8.921, -9.69], [4.153, 10.332, -9.457], [8.339, 10.331, -9.453], [4.255, 4.585, -9.346], [-0.022, 4.555, -9.277], [2.126, 3.262, -9.234], [6.272, 3.066, -9.001], [4.128, 11.634, -7.331], [0.046, 11.641, -7.332], [4.19, 5.883, -7.268], [8.344, 5.897, -7.24], [2.091, 7.462, -7.443], [6.262, 7.477, -7.409], [2.095, 1.477, -7.298], [6.261, 1.321, -7.168], [0.0, 10.334, -5.22], [6.264, 8.96, -5.22], [0.0, 4.429, -5.22], [6.264, 3.055, -5.22], [4.176, 10.334, -5.22], [2.088, 8.96, -5.22], [4.176, 4.429, -5.22], [2.088, 3.055, -5.22], [0.0, 11.708, -3.132], [6.264, 7.381, -3.132], [0.0, 5.803, -3.132], [6.264, 1.476, -3.132], [4.176, 11.708, -3.132], [2.088, 7.381, -3.132], [4.176, 5.803, -3.132], [2.088, 1.476, -3.132], [0.0, 10.334, -1.044], [6.264, 8.96, -1.044], [0.0, 4.429, -1.044], [6.264, 3.055, -1.044], [4.176, 10.334, -1.044], [2.088, 8.96, -1.044], [4.176, 4.429, -1.044], [2.088, 3.055, -1.044], [0.0, 11.708, 1.044], [6.264, 7.381, 1.044], [0.0, 5.803, 1.044], [6.264, 1.476, 1.044], [4.176, 11.708, 1.044], [2.088, 7.381, 1.044], [4.176, 5.803, 1.044], [2.088, 1.476, 1.044], [0.0, 10.334, 3.132], [6.264, 8.96, 3.132], [0.0, 4.429, 3.132], [6.264, 3.055, 3.132], [4.176, 10.334, 3.132], [2.088, 8.96, 3.132], [4.176, 4.429, 3.132], [2.088, 3.055, 3.132], [0.0, 11.708, 5.22], [6.264, 7.381, 5.22], [0.0, 5.803, 5.22], [6.264, 1.476, 5.22], [4.176, 11.708, 5.22], [2.088, 7.381, 5.22], [4.176, 5.803, 5.22], [2.088, 1.476, 5.22], [8.35, 4.392, 7.278], [4.175, 4.392, 7.278], [0.002, 10.362, 7.305], [4.166, 10.362, 7.306], [6.259, 9.004, 7.294], [2.084, 8.987, 7.304], [6.263, 3.006, 7.342], [2.087, 3.005, 7.341], [8.335, 5.923, 9.223], [4.181, 5.923, 9.223], [6.259, 7.471, 9.383], [2.083, 7.453, 9.398], [8.348, 11.61, 9.498], [4.17, 11.611, 9.499], [6.259, 1.43, 9.461], [2.082, 1.454, 9.489], [2.085, 3.494, 11.248], [6.26, 3.246, 11.387], [4.218, 4.805, 11.415], [8.302, 4.806, 11.415], [8.341, 10.224, 11.595], [4.185, 10.223, 11.596], [2.087, 8.758, 11.741], [6.262, 8.722, 11.748], [2.081, 1.764, 13.061], [6.258, 1.929, 13.473], [0.015, 7.885, 13.858], [4.15, 7.887, 13.859], [-0.011, 11.798, 14.012], [4.177, 11.797, 14.014], [8.354, 3.807, 14.067], [4.158, 3.806, 14.067], [2.082, 5.862, 14.859], [6.256, 5.861, 14.891], [6.259, 9.804, 14.946], [2.084, 9.927, 15.111], [2.084, 1.711, 15.451], [6.261, 11.899, 16.168], [2.082, 7.86, 16.192], [6.258, 3.854, 16.282], [6.258, 7.823, 16.238], [2.082, 3.938, 16.306], [8.338, 5.882, 17.233], [4.175, 5.883, 17.234], [8.328, 9.769, 17.306], [4.188, 9.769, 17.305], [8.303, 2.021, 17.438], [4.213, 2.02, 17.439], [2.083, 11.798, 18.086], [6.26, 11.764, 18.489], [2.082, 4.26, 18.673], [6.258, 4.314, 18.682], [2.082, 7.554, 18.588], [6.26, 7.446, 18.641], [2.082, 1.956, 19.557], [6.259, 2.042, 19.605], [2.082, 9.816, 19.506], [6.259, 9.699, 19.571], [8.373, 11.786, 20.606], [4.141, 11.785, 20.602], [8.346, 3.833, 20.734], [4.169, 3.832, 20.731], [8.363, 7.918, 20.692], [4.152, 7.92, 20.69], [2.084, 5.879, 21.41], [6.257, 5.883, 21.425], [2.082, 10.051, 21.899], [6.257, 10.114, 21.927], [2.085, 1.673, 21.957], [6.257, 1.633, 21.963], [2.082, 7.827, 22.851], [6.257, 7.851, 22.82], [2.084, 3.923, 22.85], [6.253, 3.911, 22.887], [8.337, 5.886, 23.89], [4.179, 5.893, 23.892], [8.335, 9.764, 24.034], [4.182, 9.767, 24.034], [8.316, 2.023, 24.066], [4.196, 2.018, 24.071]]}, "structure_relaxed_in_r2scan": {"lattice_angstrom": [[8.351, 0.0, 0.0], [0.0, 11.811, 0.0], [0.054, -2.04, 41.184]], "species": ["Si", "Si", "Si", "Si", "Si", "Si", "Si", "Si", "Si", "Si", "Gd", "Gd", "Gd", "Gd", "Gd", "Gd", "Sb", "Ga", "Sb", "Ga", "Ga", "Gd", "Sb", "Sb", "Ga", "Ga", "As", "As", "As", "As", "Ga", "Ga", "Ga", "Ga", "Ga", "Ga", "Sb", "Sb", "Sb", "Sb", "As", "Ga", "As", "Ga", "As", "Ga", "As", "Ga", "Ga", "Sb", "Ga", "Sb", "Ga", "Sb", "Ga", "Sb", "As", "Ga", "As", "Ga", "As", "Ga", "As", "Ga", "Ga", "Sb", "Ga", "Sb", "Ga", "Sb", "Ga", "Sb", "As", "Ga", "As", "Ga", "As", "Ga", "As", "Ga", "Ga", "Sb", "Ga", "Sb", "Ga", "Sb", "Ga", "Sb", "As", "As", "As", "As", "Ga", "Ga", "Ga", "Ga", "Ga", "Ga", "Sb", "Sb", "Ga", "Ga", "Sb", "Sb", "Ga", "Ga", "As", "As", "As", "As", "Ga", "Ga", "As", "As", "Gd", "Gd", "Gd", "Gd", "Gd", "Gd", "Si", "Si", "Si", "Si", "Si", "Si", "Si", "Si", "Si", "Si", "Gd", "Gd", "Gd", "Gd", "Gd", "Gd", "Si", "Si", "Si", "Si", "Si", "Si", "Si", "Si", "Si", "Si", "Gd", "Gd", "Gd", "Gd", "Gd", "Gd", "Si", "Si", "Si", "Si", "Si", "Si", "Si", "Si", "Si", "Si", "Gd", "Gd", "Gd", "Gd", "Gd", "Gd"], "cartesian_positions_angstrom": [[2.022, 1.974, -16.338], [6.204, 2.089, -16.031], [2.058, 6.044, -15.885], [6.214, 9.796, -15.903], [2.024, 9.771, -15.899], [6.168, 6.088, -15.81], [2.044, 3.874, -14.854], [2.027, 11.887, -14.813], [6.199, 11.873, -14.763], [6.187, 4.041, -14.511], [0.057, 6.068, -13.833], [8.293, 1.935, -13.783], [4.1, 1.941, -13.777], [4.136, 9.87, -13.768], [8.284, 9.892, -13.748], [3.957, 5.956, -13.667], [2.033, 8.087, -12.303], [1.66, 4.204, -12.338], [6.209, 7.852, -12.235], [4.17, 11.773, -11.476], [8.302, 11.813, -11.443], [6.488, 4.781, -11.35], [2.056, 1.729, -11.341], [6.217, 1.712, -11.324], [2.065, 8.92, -9.729], [6.243, 8.939, -9.693], [4.144, 10.338, -9.45], [8.34, 10.339, -9.451], [4.275, 4.586, -9.369], [0.01, 4.525, -9.24], [2.164, 3.254, -9.215], [6.276, 3.064, -9.004], [4.127, 11.631, -7.32], [0.045, 11.644, -7.325], [4.2, 5.872, -7.276], [8.344, 5.902, -7.225], [2.097, 7.455, -7.439], [6.262, 7.482, -7.414], [2.099, 1.468, -7.302], [6.258, 1.32, -7.174], [0.0, 10.334, -5.22], [6.264, 8.96, -5.22], [0.0, 4.429, -5.22], [6.264, 3.055, -5.22], [4.176, 10.334, -5.22], [2.088, 8.96, -5.22], [4.176, 4.429, -5.22], [2.088, 3.055, -5.22], [0.0, 11.708, -3.132], [6.264, 7.381, -3.132], [0.0, 5.803, -3.132], [6.264, 1.476, -3.132], [4.176, 11.708, -3.132], [2.088, 7.381, -3.132], [4.176, 5.803, -3.132], [2.088, 1.476, -3.132], [0.0, 10.334, -1.044], [6.264, 8.96, -1.044], [0.0, 4.429, -1.044], [6.264, 3.055, -1.044], [4.176, 10.334, -1.044], [2.088, 8.96, -1.044], [4.176, 4.429, -1.044], [2.088, 3.055, -1.044], [0.0, 11.708, 1.044], [6.264, 7.381, 1.044], [0.0, 5.803, 1.044], [6.264, 1.476, 1.044], [4.176, 11.708, 1.044], [2.088, 7.381, 1.044], [4.176, 5.803, 1.044], [2.088, 1.476, 1.044], [0.0, 10.334, 3.132], [6.264, 8.96, 3.132], [0.0, 4.429, 3.132], [6.264, 3.055, 3.132], [4.176, 10.334, 3.132], [2.088, 8.96, 3.132], [4.176, 4.429, 3.132], [2.088, 3.055, 3.132], [0.0, 11.708, 5.22], [6.264, 7.381, 5.22], [0.0, 5.803, 5.22], [6.264, 1.476, 5.22], [4.176, 11.708, 5.22], [2.088, 7.381, 5.22], [4.176, 5.803, 5.22], [2.088, 1.476, 5.22], [8.347, 4.387, 7.264], [4.176, 4.387, 7.264], [0.003, 10.368, 7.306], [4.168, 10.368, 7.306], [6.261, 9.008, 7.299], [2.085, 8.991, 7.308], [6.261, 3.003, 7.334], [2.086, 3.013, 7.326], [8.334, 5.923, 9.181], [4.185, 5.923, 9.181], [6.259, 7.464, 9.387], [2.084, 7.438, 9.397], [8.349, 11.645, 9.467], [4.17, 11.646, 9.467], [6.26, 1.461, 9.48], [2.084, 1.486, 9.49], [2.083, 3.529, 11.237], [6.259, 3.283, 11.393], [4.218, 4.837, 11.398], [8.3, 4.837, 11.398], [8.346, 10.225, 11.554], [4.173, 10.224, 11.554], [2.083, 8.794, 11.71], [6.259, 8.794, 11.71], [2.082, 1.748, 13.004], [6.257, 1.901, 13.466], [0.024, 7.837, 13.843], [4.14, 7.837, 13.843], [-0.01, 11.79, 14.0], [4.173, 11.79, 14.001], [8.384, 3.769, 14.048], [4.132, 3.769, 14.049], [2.08, 5.845, 14.934], [6.257, 5.819, 14.937], [6.258, 9.787, 14.87], [2.082, 9.862, 15.045], [2.082, 1.704, 15.405], [6.257, 11.848, 16.16], [2.082, 7.866, 16.204], [6.258, 3.813, 16.26], [6.258, 7.832, 16.176], [2.081, 3.904, 16.292], [8.333, 5.872, 17.267], [4.182, 5.872, 17.267], [8.314, 9.773, 17.334], [4.201, 9.771, 17.333], [8.302, 1.996, 17.441], [4.213, 1.997, 17.44], [2.082, 11.784, 18.244], [6.259, 11.772, 18.488], [2.08, 4.171, 18.652], [6.257, 4.186, 18.646], [2.081, 7.594, 18.595], [6.257, 7.631, 18.561], [2.082, 1.958, 19.594], [6.256, 2.012, 19.63], [2.08, 9.788, 19.558], [6.256, 9.744, 19.62], [8.361, 11.779, 20.66], [4.154, 11.779, 20.653], [8.34, 3.828, 20.799], [4.174, 3.826, 20.793], [8.351, 7.903, 20.748], [4.162, 7.904, 20.746], [2.084, 5.867, 21.56], [6.257, 5.87, 21.604], [2.085, 9.98, 21.939], [6.256, 10.015, 21.97], [2.081, 1.738, 21.983], [6.256, 1.743, 21.978], [2.079, 7.821, 22.935], [6.258, 7.835, 22.937], [2.089, 3.918, 22.949], [6.25, 3.914, 22.997], [8.344, 5.883, 24.018], [4.173, 5.897, 24.018], [8.337, 9.751, 24.094], [4.176, 9.749, 24.099], [8.319, 2.003, 24.142], [4.195, 1.995, 24.155]]}}], "notes_on_the_results": {"notes": ["a negative interface energy may mean that the two crystals gain by reacting, or may come from where a free chemical potential was put in its range. The barrier is that of the arrangements found, and another search could give a different one", "the search could add or remove atoms at the chemical potentials given, as if from a reservoir, and the interface energy includes what that gained; had the two crystals been their only source, with pure elements left over or the alloy's proportions shifted, the same cells would give 0.47 J/m², or less if those elements reacted in turn"]}, "run_times": ["structure search with the learned potential PET-MAD (168 atoms): 895 s on 16 vCPUs (AMD EPYC).", "r²SCAN relaxation in our DFT code (168 atoms): 3,174 s on 16 vCPUs (AMD EPYC).", "r²SCAN single point in our DFT code (168 atoms): 181 s on 60 vCPUs (AMD EPYC)."]}